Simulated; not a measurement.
{"fragment": "SiH3SiHSiH3", "formula": "Si3H7", "covered_by": "dmbd*, 2 in the cell, or 1.2 a nm²", "abbreviations": {"dmbd": "2,3-dimethylbutadiene, C6H10"}, "face": "CsCl-type RuSi(110)", "about": "Part of a network of reactions for the thermal atomic layer deposition of RuSi on itself. The slab was cut from the crystal at rev-vdW-DF2's lattice (a = 2.931 Å), and is 6.3 Å thick, with its lowest 50% of atoms held and Ru and Si outermost. In rev-vdW-DF2 it had the lowest surface energy of 8 endings of 5 low-index faces that aren't polar, each in its smallest cell, at chemical potentials midway between those of the film's equilibria with its two neighbouring solids. In rev-vdW-DF2's tests of this slab with Cl, CO and an adatom, a finer k-mesh than the energies' moved an energy of adsorption by up to 0.03 eV (1.5%), a wider cell (where the site was the same) by 0.02 eV (1.1%), and more held layers by 0.04 eV (2.2%), where the percentages are of those energies' mean size. The film is taken to be this form of the crystal, though it may grow in another, or be amorphous.", "method": "Plane-wave PAW DFT in our DFT code. rev-vdW-DF2 made the structures and vibrations, from starts that learned potentials proposed, and r²SCAN+rVV10, optB88-vdW and RPBE are single points on those structures. optB88-vdW is close kin to rev-vdW-DF2, so their agreement shows little. RPBE has no dispersion, so it binds large fragments too weakly, to the slab and to each other. A star marks what is adsorbed. Energies are electronic, with no zero-point energy unless they say so. PET-MAD ran with D3 dispersion. The slab is Ru56Si56, with its lowest 56 atoms held, in a cell of 1.70 nm² by 25 Å, with a dipole correction. Its k-mesh is 2×2 shifted for structures and 3×3 for energies, which are extrapolated from a Gaussian smearing of 0.2 eV. Each energy had a search for lower electronic states. rev-vdW-DF2's also tested for a magnet, and the other methods have spin only where it found one. In a bond or a structure the slab's atoms are marked (s) and the layer's (l), and z is from the slab's highest atom under the layer alone. Atoms count as bonded within 1.22 times the sum of their covalent radii plus 0.1 Å, and hollows of different stacking aren't told apart. Wavenumbers are with the slab held still, so by the reduced mass the stretch of a bond to one of its atoms is too low, by up to about half where that atom is much the lighter. The layer is held still too, so the stretch of a heavy atom's bond to one of its light atoms can be several times too low. The layer's copies are spectators, and whatever the equation names is added to them. Every structure has that same count, which stay whole on the slab but are arranged anew, and its energy is taken against the layer alone, as its own search arranged it, which needn't be the lowest way. What is added can squeeze the spectators into the rest of a small cell, which can cost more than on a wide face at this coverage. Only a metal atom that is added, bare or in a complex, may bond to spectators, and not if one of its ligands is their like. Any other bond to one counts as another species, and so as another step. Whether such a layer would form, or last at a process's temperature, isn't tested here.", "the_layer_alone_in_rev-vdW-DF2": {"copies_by_their_bonds": {"C to 1 Ru (×4)": 2}}, "known_errors": ["Against 9 binding energies of H, O and small molecules on Ru, Rh and Ir, derived from measurements, the mean absolute error was 0.33 eV (29% of the mean size) in rev-vdW-DF2, 0.49 (43%) in r²SCAN+rVV10, 0.33 (29%) in optB88-vdW and 0.29 (25%) in RPBE. In rev-vdW-DF2, all of them were too strong. RPBE's error is mostly that of NH₃ and two alkanes, which it binds too weakly or not at all. In rev-vdW-DF2, 7 differences between them of over 0.2 eV (0.61 on average) were 25% off, and 100% had the right sign. So rev-vdW-DF2 missed our pass mark (0.2 eV and 25%, with differences under 50% off and 85% right in sign). Trends between faces are barely tested. No measured case had a halogen, a precursor or a large ligand, or was on Mo or a compound.", "That check is of clean faces. Among spectators only two values were checked, water's binding among O on Ru and CO's barrier to burning among O on Rh (with 0.44 of a layer, against the measured 0.5), and the mean absolute error was 0.18 eV (20% of the mean size) in rev-vdW-DF2, 0.33 (37%) in r²SCAN+rVV10, 0.18 (21%) in optB88-vdW and 0.27 (30%) in RPBE. These are too few for a pass.", "A lower arrangement may exist. A fragment that is no step's reactant has seldom had such a start.", "Of 161 random states and tops on covered faces, a search twice as long from another seed found one lower by over 0.1 eV for 29 (18%), by 1.12 eV at most, and only a higher one for 25. It found one for 1 of the 2 that had none.", "In 14 random cases with no spin in the narrower cells, VASP's r²SCAN+rVV10 gave the saddles' heights over their two ends within 0.008 eV of this program's on average (1.0% of their mean size), and 0.04 eV at worst."], "search": "The learned potential PET-MAD relaxed 56 starts, and then 32 changes to the lowest. Some were set aside, as it broke up (38 starts); it bonded to a spectator (1 start). Another learned potential relaxed the lowest again. DFT relaxed 3 of the proposed structures.", "reaction": "3 SiH4(g) → SiH3SiHSiH3* + 2.5 H2(g)", "its_energy_eV": {"covered": {"rev-vdW-DF2": -2.67, "r²SCAN+rVV10": -2.88, "optB88-vdW": -2.13, "RPBE": -1.1, "range": "1.78 eV, 81% of their mean size (0.75 eV without RPBE)", "signs": "agree"}, "clean": {"rev-vdW-DF2": -3.13, "r²SCAN+rVV10": -3.45, "optB88-vdW": -2.6, "RPBE": -1.67}}, "rise_from_the_clean_face_eV": {"rev-vdW-DF2": 0.46, "r²SCAN+rVV10": 0.58, "optB88-vdW": 0.47, "RPBE": 0.57, "range": "0.12 eV, 23% of their mean size (0.12 eV without RPBE)", "signs": "agree"}, "in_rev-vdW-DF2": {"bonded": "Si to 2 Ru and 1 Si (×3); H to 1 Ru (×3)", "bonded_on_the_clean_face": "Si to 2 Ru and 1 Si (×2); H to 1 Ru (×3); Si to 2 Ru", "bonds_to_the_slab_Å": {"Si1–Ru(s)": [2.39, 2.54], "Si1–Si(s)": [2.89], "H3–Ru(s)": [1.73], "Si5–Ru(s)": [2.45, 2.49], "Si5–Si(s)": [2.48], "Si7–Ru(s)": [2.45, 2.57], "Si7–Si(s)": [2.49], "H8–Ru(s)": [1.64], "H9–Ru(s)": [1.74]}, "own_bonds_Å": {"Si1–H2": 1.51, "Si1–H3": 1.74, "Si1–H4": 1.5, "Si5–H6": 1.51, "Si5–Si7": 2.49, "Si7–H9": 1.74, "Si7–H10": 1.5}, "bader_charge_e": 0.25, "bader_charges_e": {"Si1": 1.82, "Si5": 0.84, "Si7": 1.18}, "work_function_eV": {"the_layer_alone": 4.12, "with_it": 3.99}, "wavenumbers_cm-1": "134 136 179 191 225 263 282 312 338 341 373 391 453 458 519 564 596 639 666 682 949 1035 1048 1552 1573 1903 2030 2062 2066 2091", "to_the_nearest_spectators_Å": ["Si1–H(l) 2.94", "Si5–H(l) 2.99"], "structure_Å": "Si1 0.00 0.00 1.95; H2 0.81 -0.99 2.74; H3 1.27 1.15 1.67; H4 -0.66 0.85 3.00; Si5 -2.01 -2.14 1.74; H6 -2.35 -1.71 3.15; Si7 -0.44 -4.07 1.80; H8 1.56 -4.26 1.51; H9 -1.35 -5.54 1.65; H10 0.01 -4.45 3.18; Si(s) 1.28 -1.49 -0.17; Ru(s) 1.17 1.04 -0.05; Ru(s) -1.22 -0.58 -0.03; Si(s) -1.19 -3.14 -0.38; Ru(s) -3.53 -2.30 -0.17; Ru(s) -1.16 -5.69 -0.07; Ru(s) 1.15 -3.97 -0.06; H(l) -0.23 2.92 2.21; H(l) -4.69 -1.12 2.59"}, "notes": ["Some of the clean face's values are from a cell of another width."], "doubts": ["Some of these results are doubtful; see the notes after them."], "notes_on_the_results": {"doubts": ["SiH3SiHSiH3* is 0.31 eV higher in rev-vdW-DF2 in the lowest pose found with no bond past the usual limit.", "In rev-vdW-DF2 1 of 3 starts of SiH3SiHSiH3* didn't stay as they were. The lowest of those became SiH3SiHSiH2* + H*, 0.00 eV below the given state, which may be short-lived.", "In rev-vdW-DF2 1 of 6 starts of SiH3SiHSiH3* on the clean face didn't stay as they were. The lowest of those became SiH3SiHSiH2* + H*, 0.81 eV above the given state, which may be short-lived."]}, "run_times": ["a search for a fragment's layers with the learned potential PET-MAD (256 atoms): 8,240 s on 16 vCPUs (AMD EPYC).", "anneals by molecular dynamics, and relaxations with a learned potential, and not DFT (144 atoms): 32 s on one shared H100.", "relaxations with a learned potential, and not DFT, 2 runs (144 to 154 atoms): 2 s each on one shared H100.", "rev-vdW-DF2 relaxation of a slab in our DFT code, 7 runs (144 to 154 atoms): 209 to 685 s each on 16 vCPUs (AMD EPYC, Intel Xeon).", "rev-vdW-DF2 single point on a slab in our DFT code, with a search for lower electronic states, 3 runs (144 to 154 atoms): 109 to 629 s each on 16 vCPUs (AMD EPYC, Intel Xeon).", "a search for a fragment's poses with the learned potential PET-MAD (122 atoms): 776 s on 16 vCPUs (AMD EPYC).", "a search for a fragment's poses among spectators with the learned potential PET-MAD (154 atoms): 535 s on 16 vCPUs (AMD EPYC).", "r²SCAN+rVV10 single point on a slab in our DFT code, with a search for lower electronic states, 2 runs (144 to 154 atoms): 267 to 507 s each on 16 vCPUs (AMD EPYC).", "optB88-vdW single point on a slab in our DFT code, with a search for lower electronic states, 2 runs (144 to 154 atoms): 118 to 948 s each on 16 vCPUs (AMD EPYC, Intel Xeon).", "RPBE single point on a slab in our DFT code, with a search for lower electronic states, 2 runs (144 to 154 atoms): 92 to 93 s each on 16 vCPUs (AMD EPYC, Intel Xeon).", "rev-vdW-DF2 force constants of an adsorbate by finite differences in our DFT code, 2 runs (154 atoms): 1,333 to 2,050 s each on 16 vCPUs (Intel Xeon)."]}